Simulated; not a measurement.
{"formula": "Ba2SrB6O12", "space_group": "R-3c", "property": "lattice thermal conductivity", "of": {"temperature_K": 600}, "method": {"name": "the phonons' Boltzmann equation with three-phonon, four-phonon and isotope scattering, and wave-like tunnelling between branches, on forces from r²SCAN", "program": "The DFT code, phono3py 4.13 and FourPhonon 1.3, with our own scripts for the force constants", "known_error": "In our tests near 300 K, some in PBEsol, crystals that were too anharmonic for this method or had imaginary modes came out at 0.3 to 4 times the measured value."}, "notes": ["Ba and Sr are ordered here on sites with like surroundings, over which a real sample may mix them at random. The conductivity is the ordered model's. Scattering by disorder is left out, so the disordered alloy's may be several times lower, above all where it mixes unlike masses.", "An element's sites are numbered in the order in which the structure lists them.", "Wavevectors q are in the reciprocal axes of the conventional cell.", "The remaining notes are on the crystal's structure and ground state.", "The gap in r²SCAN is typically 20 to 30% too narrow, by our tests."], "caution": "Some of these results are doubtful; see the notes after them.", "values": {"conductivity_W_per_m_K": null}, "structure": {"cell": {"a": 7.206, "c": 37.129}, "sites": [["Ba", "12c", 0, 0, 0.148], ["Sr", "6a", 0, 0, 0.25], ["B", "36f", 0.0398, 0.2146, 0.4599], ["O", "36f", 0.0063, 0.2612, 0.7954], ["O", "36f", 0.0381, 0.2077, 0.5412]], "relaxed_in": "r²SCAN", "starting_structure": "a guess, made by putting other elements into another crystal's structure, and relaxing or resizing it with learned potentials"}, "ground_state": {"method": "r²SCAN", "program": "dft", "energy_above_hull_meV_per_atom": 2, "magnetic_order": "none"}, "notes_on_the_results": {"notes": ["The conductivity isn't settled, since the calculation gives its phonons a mean width of 14.0% of their frequencies, which is too wide for the method, whose limit is 8%. That width may be the method's error, since the crystal has stiff bonds, with phonons up to 1538 cm⁻¹, and where such bonds swing, as in a molecular ion, this method can overstate four-phonon scattering. Without four-phonon scattering, whose calculated rates are unsure once they are so high, the mean width would be 4.2%. The fitted force constants give no imaginary phonon.", "The solution itself came to 0.94 W/(m K), as a mean over directions. That and the figures below may be far off, and count as no values. In our tests, crystals that were too anharmonic mostly came out at 0.4 to 0.9 times their measured conductivities, but CuI at 4 times. The force constants were fitted to the forces in 34 randomly displaced supercells, with Born charges found by perturbation theory with r²SCAN.", "By direction, the solution came to 1.10 W/(m K) in the plane of a and b, and 0.62 along c.", "The heat capacity is 2.56 MJ/(m³ K). In displacements as large as classical thermal motion's, the cubic forces are 18% of the harmonic ones. The strongest bonds set that figure, which says little of a loosely held atom. Over all the modes, most of which carry little heat, the phonons' widths are on average 14.0% of their frequencies, and would be 4.2% without four-phonon scattering. Four-phonon collisions make 45% of the scattering of those that carry the heat.", "Half of the heat is carried by phonons below 46 cm⁻¹, and nine tenths below 111, in a spectrum that reaches 1538 and whose widest gap runs from 778 to 964. Half is carried by free paths of over 7.0 nm, in modes that hold 0.55% of the heat capacity. Half is carried by phonons that are faster than 2.6 km/s, and half by those that live longer than 2.2 ps. These medians follow whichever modes still carry the heat, so more scattering can raise them.", "By frequency, in steps of 50 cm⁻¹ from zero, the shares of the heat are 69, 20, 2, 3, 1 and 2%, with 3% above 300. By branch, counted from the lowest at each wavevector, the first 6 carry 18, 22, 7, 21, 14 and 3%, and the other 120 together 15%.", "These are the 8 modes with the largest shares of the heat on this mesh of 147 wavevectors, each with its number of equivalent wavevectors, its frequency, speed and lifetime, and their joint share: branch 4 at q = (1/7, 0, 0), ×6, 46 cm⁻¹, 5.7 km/s, 2.7 ps, 8.7%; branch 2 at q = (1/7, 0, 0), ×6, 26 cm⁻¹, 3.2 km/s, 7.8 ps, 8.1%; branch 4 at q = (0, 1/7, 1), ×6, 47 cm⁻¹, 4.9 km/s, 2.2 ps, 5.5%; branch 5 at q = (1/7, 0, 1), ×6, 50 cm⁻¹, 4.9 km/s, 2.0 ps, 4.8%; branch 5 at q = (0, 0, 1), a wave that triples the cell, ×2, 31 cm⁻¹, 3.3 km/s, 9.2 ps, 4.8%; branch 1 at q = (1/7, 0, 1), ×6, 26 cm⁻¹, 2.9 km/s, 3.7 ps, 3.1%; branch 1 at q = (0, 1/7, 1), ×6, 29 cm⁻¹, 2.5 km/s, 4.6 ps, 3.0%; branch 1 at q = (1/7, 0, 0), ×6, 11 cm⁻¹, 1.5 km/s, 12 ps, 2.6%. The modes nearest Γ also stand for the longer waves that the mesh misses, so their shares, and those of the lowest frequencies, depend on the mesh. The four-phonon rates are sampled at random, so the lifetime and share of a mode that is scattered mostly that way can be far off.", "It would be 57% higher without four-phonon scattering, 1% higher with one isotope of each element, and the same by relaxation times. Tunnelling between modes gives 47% of it, or 0.45 W/(m K), which is left out of the shares of the heat above. Our own correction for the longest sound waves, which phono3py's mesh samples poorly, gives 9% of the conductivity. In grains of 100 nm, whose walls scatter every phonon, it is 0.89 W/(m K), or 95% as much. That includes 0.45 W/(m K) of tunnelling, which was calculated again with the walls' scattering added to the modes' widths. Of the heat in those grains, tunnelling aside, half is carried below 47 cm⁻¹ and nine tenths below 148, and the lowest three branches carry 47%. With tunnelling, the conductivity within such a grain is 1.05 W/(m K) along a, 1.05 along b and 0.58 along c. Tunnelling isn't calculated again for the mean values without four-phonon scattering and with one isotope of each element, but is held at 0.45 W/(m K).", "By the fitted force constants, the lowest optical mode at Γ is 37 cm⁻¹, moving the atoms mostly perpendicular to c, with 59% of its kinetic energy on Ba and 31% on O (16% on O1 and 15% on O2); and the lowest mode of the waves that double the cell, at q = (0, 0, 3/2), is 20 cm⁻¹, moving the atoms mostly perpendicular to c, with 46% of its kinetic energy on Ba, 31% on O (16% on O2 and 15% on O1), 12% on Sr and 10% on B. Under 40 cm⁻¹ the fit can be off by tens of cm⁻¹, and can hide a weak instability. A mode can be low because its atoms are heavy, so these shares needn't show which atom is held most loosely.", "At 600 K its phonons are strongly damped. Heat then also shifts their frequencies, which is left out, and can change the value by a third or more. The widths and the four-phonon share may be too high, and the conductivity too low, since the crystal has stiff bonds, with phonons up to 1538 cm⁻¹, and where such bonds swing, as in a molecular ion, this method can overstate four-phonon scattering.", "A separate calculation of its harmonic spectrum, by frozen waves, found no imaginary mode at its own wavevectors."]}, "run_times": {"this_property": ["Drawing of randomly displaced supercells: 3 s on 4 vCPUs (Intel Xeon).", "r²SCAN single point, 38 runs: from 9 s (126 atoms, 2 k-points) to 34 s (210 atoms, 4 k-points) on 16 vCPUs (AMD EPYC), summing to 11 min.", "r²SCAN DFPT permittivity and Born charges with their ground state (42 atoms, 25 k-points, further k-points of its own for the field's response): 18 s on 16 vCPUs (AMD EPYC).", "phono3py and FourPhonon, phonon Boltzmann transport with three-phonon scattering and randomly sampled four-phonon processes, after a fit of force constants to given forces (42 atoms, 147 three-phonon q-points): 8.2 min on 16 vCPUs (Intel Xeon).", "Together these used 5.1 vCPU-hours."]}}